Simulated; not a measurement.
{"formula": "Y2CuAgGa2", "space_group": "P3m1", "property": "plasma frequency and Fermi velocity", "method": {"name": "r²SCAN", "program": "The DFT code and BoltzTraP2 26.3.1", "known_error": "In our tests on 28 metals, its plasma frequencies missed the measured ones by 13% in the median and were mostly too high, most of all in the magnets Fe and FeSn, at 1.7 and 2.6 times the measured."}, "notes": ["BoltzTraP2 interpolated the bands from 523 irreducible k-points. The sums over the Fermi surface are at 300 K, without spin–orbit coupling. The plasma frequency is Drude's, unscreened. All electrons are taken to have one mean free path λ, which isn't calculated. Correlations that make electrons heavier are left out."], "structure": {"cell": {"a": 4.445, "c": 7.063}, "sites": [["Y", "1a", 0, 0, 0], ["Y", "1a", 0, 0, 0.4864], ["Cu", "1b", "1/3", "2/3", 0.2374], ["Ag", "1b", "1/3", "2/3", 0.7527], ["Ga", "1c", "2/3", "1/3", 0.2614], ["Ga", "1c", "2/3", "1/3", 0.7186]], "relaxed_in": "r²SCAN", "starting_structure": "a calculated one from the Open Quantum Materials Database"}, "values": {"plasma_frequency_eV": 3.73, "rms_fermi_velocity_1e5_m_per_s": 5.36, "resistivity_times_mean_free_path_1e-16_ohm_m2": 20.3, "lowest_plasma_frequency_eV": 3.47, "highest_plasma_frequency_eV": 4.18, "resistivity_times_mean_free_path_along_best_axis_1e-16_ohm_m2": 14.0, "resistivity_times_mean_free_path_along_worst_axis_1e-16_ohm_m2": 26.1}, "ground_state": {"method": "r²SCAN", "program": "dft", "energy_above_hull_meV_per_atom": 29, "magnetic_order": "none"}, "notes_on_the_results": {"notes": ["The plasma frequency is 3.47 eV in the ab plane and 4.18 along c, with a root mean square of 3.73. On their own k-mesh, these sums have 0.37 states per eV and atom at the Fermi level.", "The resistivity times λ is 26.1 × 10⁻¹⁶ Ω m² in the ab plane and 14.0 along c, with a harmonic mean of 20.3."]}, "run_times": {"this_property": ["r²SCAN single point with band energies, 2 runs (6 atoms, 450 k-points): 17 s (bands at 82 k-points) and 27 s (bands at 238 k-points) on 4 vCPUs (AMD EPYC).", "r²SCAN single point with band energies, 3 runs (6 atoms, 450 k-points): from 11 s to 18 s (both of those: bands at 320 k-points) on 16 vCPUs (AMD EPYC), summing to 45 s.", "BoltzTraP2, band interpolation and Boltzmann transport, 3 runs (6 atoms, 6 bands): from 6 s (82 irreducible k-points) to 9 s (523 irreducible k-points) on 4 vCPUs (AMD EPYC), summing to 22 s.", "Together these used 16 vCPU-minutes."]}}